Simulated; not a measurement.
{"formula": "Cs2CrNp2Se6", "space_group": "C2/m", "property": "relaxed structure and formation energy", "method": {"name": "r²SCAN+rVV10", "program": "dft", "known_error": "On compounds of Pa to Cm in our tests, with or without rVV10, it missed over 50 measured formation enthalpies by 0.07 to 0.08 eV per atom and 147 volumes by 2.2% on average."}, "notes": ["A learned potential took the relaxation's first steps, and DFT finished it. No distortion of lower symmetry was looked for, except any that an order of spins or orbitals brings, so the crystal may be unstable against one.", "In our tests the cohesive energies of 22 transition metals missed by 0.4 eV per atom on average, and a compound carries its elements' errors in proportion.", "In our tests the cohesive energies of Th to Cm missed by up to 1 eV per atom.", "A label such as Se1 counts that element's sites, in the structure's order.", "The formation energy is relative to bcc Cs, antiferromagnetic bcc Cr, α-Np and trigonal Se.", "A partly filled 5f shell has several states in r²SCAN, and a calculation can end in one that is up to 0.1 eV per atom above the lowest, with another gap and another ranking of the magnetic orders.", "The moments on neptunium are the spins alone, without the orbital moment, which opposes the spin and is usually as large or larger. The real moments on neptunium, and their order, may be quite different, or they may vanish.", "Neptunium has no stable isotope, so this crystal is radioactive.", "r²SCAN+rVV10 can choose the wrong magnetic order, or give one to a crystal that really has none."], "caution": "Some of these results are doubtful; see the notes after them.", "values": {"formation_energy_eV_per_atom": -1.485, "cohesive_energy_eV_per_atom": 4.33, "band_gap_eV": 0.39, "gap_is_direct": false, "least_direct_gap_eV": 0.47, "density_g_per_cm3": 5.83, "volume_Å3_per_atom": 32.79, "magnetic_order": "ferromagnetic", "kind_of_order_is_decided_in_this_method": false, "net_moment_μB_per_formula_unit": 10.0, "dimensions_of_bonding": 3, "is_polar": false, "nearest_neighbours_Å": {"Cr–Se": 2.63, "Np–Se": 2.87, "Cs–Se": 3.56}, "neighbours": {"Cs": "6 Se (2 at 3.56, 2 at 3.59 and 2 at 3.63 Å)", "Cr": "6 Se at 2.63 Å [CrSe₆ octahedron]", "Np": "6 Se (4 at 2.87 and 2 at 2.88 Å) [NpSe₆ octahedron, angles 80 to 96°]", "Se1": "1 Cr at 2.63 Å, 2 Np at 2.88 Å and 2 Cs at 3.56 Å", "Se2": "1 Cr at 2.63 Å, 2 Np at 2.87 Å and 2 Cs at 3.59 and 3.63 Å"}, "shortest_distances_of_other_pairs_Å": {"Cr–Np": 3.99}}, "structure": {"cell": {"a": 7.086, "b": 12.038, "c": 8.805, "beta": 106.17}, "sites": [["Cs", "4g", 0, 0.1728, 0], ["Cr", "2c", 0, 0, 0.5], ["Np", "4h", 0, 0.3316, 0.5], ["Se", "4i", 0.2429, 0, 0.3229], ["Se", "8j", 0.2195, 0.1524, 0.6801]], "relaxed_in": "r²SCAN+rVV10", "before_relaxation": {"source": "a calculated one from the Alexandria database", "space_group": "C2/m", "cell": {"a": 7.088, "b": 12.14, "c": 8.892, "beta": 105.83}, "sites": [["Cs", "4g", 0, 0.17, 0], ["Cr", "2c", 0, 0, 0.5], ["Np", "4h", 0, 0.3328, 0.5], ["Se", "4i", 0.2506, 0, 0.3255], ["Se", "8j", 0.2187, 0.1559, 0.6766]]}}, "notes_on_the_results": {"notes": ["Through its 6 Se, Cr shares edges with 6 Np. Through its 6 Se, Np shares edges with 3 Cr and 3 Np. That count leaves out Cs.", "No energy above the hull was calculated in this method.", "The magnetic order is undecided, since the lowest states are too close to rank with confidence.", "An order of the f orbitals shifts atoms by up to 0.06 Å, which is averaged out in the structure that is given. Before that averaging, half of Np has 6 Se (2 at 2.83 and 4 at 2.84 Å) and half has 6 Se (2 at 2.90, 2 at 2.91 and 2 at 2.92 Å).", "The band gap is indirect, from a point near k = (0.56, 0.02, −0.45) to the zone-boundary point k = (0, 1, 0.5). Both edges of the gap belong to the majority spin. The least direct gap within one spin lies at the zone-boundary point k = (0.5, 0.5, −0.5). r²SCAN puts the filled 5f levels of neptunium too high and the empty ones too low, so the real gap may be much wider than r²SCAN's. Here k is in the reciprocal axes of the conventional cell.", "The d and f electrons can settle in several states here, and a plain start needn't reach the lowest. So after a first relaxation and search of the magnetic orders, the DFT code searched for it, on coarse settings and with no symmetry imposed. The r²SCAN+rVV10 structure and order were then found again, starting from that search's orbitals, which may have less symmetry than the structure that is given. A lower state may still exist, as in a larger cell. Each search of the orbitals was also tried with a negligible U, of 10⁻⁶ eV, which can change where it ends. The crystal isn't compared with competing phases, since their orbitals weren't searched in that way. The ground state wasn't run with spin–orbit coupling, since such a run can't be started from chosen orbitals here."]}, "run_times": {"relaxation_and_ground_state": ["The learned potential PET-OMat, first guess at the structure, which DFT may not use (11 atoms): 7 s on 4 vCPUs (AMD EPYC).", "r²SCAN+rVV10 single point, 28 runs (spin-polarised): from 99 s (11 atoms, 63 k-points, light settings) to 14 min (22 atoms, 32 k-points) on 4 vCPUs (Intel Xeon), summing to 2.8 h.", "r²SCAN+rVV10 single point, 22 runs (spin-polarised): from 55 s (11 atoms, 144 k-points, light settings) to 12 min (44 atoms, 24 k-points, light settings) on 16 vCPUs, summing to 84 min.", "r²SCAN+rVV10 relaxation, 3 runs (spin-polarised): from 4.4 min to 9.5 min (both of those: 11 atoms, 108 k-points, 6 steps) on 16 vCPUs (Intel Xeon), summing to 21 min.", "r²SCAN+rVV10 relaxation, 2 runs (11 atoms, spin-polarised): 22 min (108 k-points, 2 steps) and 37 min (63 k-points, 8 steps) on 4 vCPUs (Intel Xeon).", "r²SCAN+rVV10 search for the lowest filling of the orbitals, 4 runs (11 atoms, 8 k-points, spin-polarised, light settings): 99 s to 6.3 min each on 4 vCPUs (Intel Xeon), summing to 13 min.", "r²SCAN+rVV10 search for the lowest filling of the orbitals, 2 runs (22 atoms, 9 k-points, spin-polarised, light settings): 5.1 to 21 min each on 16 vCPUs (Intel Xeon).", "r²SCAN+rVV10 single point with band energies, 3 runs (11 atoms, 108 k-points, spin-polarised): from 6.7 min (bands at 30 k-points) to 10 min (bands at 138 k-points) on 4 vCPUs (Intel Xeon), summing to 26 min.", "Together these used 53 vCPU-hours."]}}